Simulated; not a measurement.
{"formula": "BaMn2V2O8", "space_group": "I4_1/acd", "property": "infrared spectrum", "method": {"name": "r²SCAN+U (U = 1.7 eV on Mn and 1 eV on V), from the harmonic vibrations at Γ and the Born charges, with those charges from Berry phases, and with the electronic permittivity in HSE06", "program": "dft", "known_error": "In our tests of r²SCAN on 200 measured infrared and Raman lines of 41 crystals, half of the frequencies were within 1.6% and nine in ten within 7%, soft ones worst, but no intensity was compared with a measurement; none of those tests was on a magnet."}, "notes": ["In our tests HSE06's electronic permittivity was 5% below the measured one in MnO, and 7 to 25% below PBEsol+U's in four oxides.", "By symmetry, the optical modes are 8A1g + 10B1g + 10B2g + 20Eg, seen in Raman spectra alone; 10A2u + 19Eu, seen in infrared spectra alone; and 9A1u + 10A2g + 9B1u + 9B2u, seen in neither.", "Only a few kinds of bond are examined in naming a mode's motion, so it may also stretch others.", "The lines are at their harmonic, transverse frequencies. Stability away from Γ wasn't calculated. Intensities are areas, averaged over directions and for a mole of the formula as it's written. A relative one has the largest as 100, and is null where symmetry forbids the line. Brackets give the direction of the field that is absorbed. Only the main shares of the kinetic energy are given.", "The remaining notes are on the crystal's structure and ground state.", "In our tests on oxides of divalent Mn or Ni, the gap in r²SCAN with a U was mostly too narrow, by up to 1.8 eV.", "r²SCAN+U can choose the wrong magnetic order, or give one to a crystal that really has none."], "caution": "Some of these results are doubtful; see the notes after them.", "structure": {"origin_choice": 2, "cell": {"a": 12.613, "c": 8.651}, "sites": [["Ba", "8a", 0, 0.25, 0.375], ["Mn", "16f", 0.1688, 0.4188, 0.125], ["V", "16e", 0.0788, 0, 0.25], ["O", "32g", 0.0015, 0.0879, 0.657], ["O", "32g", 0.1554, 0.0722, 0.3796]], "relaxed_in": "r²SCAN+U (U = 1.7 eV on Mn and 1 eV on V)", "starting_structure": "a measured one from the Crystallography Open Database"}, "values": {"infrared_active_lines": 29, "strongest_line_cm-1": 760, "its_intensity_km_per_mol": 3453, "total_intensity_km_per_mol": 10042, "highest_polar_longitudinal_frequency_cm-1": 894, "lines": [{"frequency_cm-1": 24, "symmetry": "A2u (∥ c)", "relative_intensity": 1, "raman_active": false, "kinetic_energy": "Ba 47%, O 25%, V 24%"}, {"frequency_cm-1": 62, "symmetry": "B1g", "relative_intensity": null, "raman_active": true, "kinetic_energy": "Ba 96%"}, {"frequency_cm-1": 66, "symmetry": "A2g", "relative_intensity": null, "raman_active": false, "kinetic_energy": "O 45%, V 41%", "motion": "shifts VO₄ groups"}, {"frequency_cm-1": 68, "symmetry": "Eg", "relative_intensity": null, "raman_active": true, "kinetic_energy": "Ba 81%"}, {"frequency_cm-1": 69, "symmetry": "B2g", "relative_intensity": null, "raman_active": true, "kinetic_energy": "Ba 74%"}, {"frequency_cm-1": 89, "symmetry": "Eu (⊥ c)", "relative_intensity": 0, "raman_active": false, "kinetic_energy": "Ba 82%"}, {"frequency_cm-1": 90, "symmetry": "A1u", "relative_intensity": null, "raman_active": false, "kinetic_energy": "Ba 93%"}, {"frequency_cm-1": 92, "symmetry": "Eg", "relative_intensity": null, "raman_active": true, "kinetic_energy": "Ba 89%"}, {"frequency_cm-1": 93, "symmetry": "Eu (⊥ c)", "relative_intensity": 2, "raman_active": false, "kinetic_energy": "Ba 63%, O 16%"}, {"frequency_cm-1": 113, "symmetry": "A2u (∥ c)", "relative_intensity": 0, "raman_active": false, "kinetic_energy": "Mn 57%, O 30%"}, {"frequency_cm-1": 120, "symmetry": "B1u", "relative_intensity": null, "raman_active": false, "kinetic_energy": "Mn 46%, V 28%, O 26%"}, {"frequency_cm-1": 120, "symmetry": "A2g", "relative_intensity": null, "raman_active": false, "kinetic_energy": "Mn 58%, O 33%"}, {"frequency_cm-1": 122, "symmetry": "B1g", "relative_intensity": null, "raman_active": true, "kinetic_energy": "Mn 60%, O 21%, V 19%"}, {"frequency_cm-1": 122, "symmetry": "Eg", "relative_intensity": null, "raman_active": true, "kinetic_energy": "O 48%, V 43%", "motion": "shifts VO₄ groups"}, {"frequency_cm-1": 128, "symmetry": "Eu (⊥ c)", "relative_intensity": 0, "raman_active": false, "kinetic_energy": "O 34%, Mn 30%, V 27%"}, {"frequency_cm-1": 130, "symmetry": "A2g", "relative_intensity": null, "raman_active": false, "kinetic_energy": "Mn 64%, O 31%"}, {"frequency_cm-1": 134, "symmetry": "Eg", "relative_intensity": null, "raman_active": true, "kinetic_energy": "Mn 71%, O 24%"}, {"frequency_cm-1": 139, "symmetry": "A2u (∥ c)", "relative_intensity": 0, "raman_active": false, "kinetic_energy": "O 37%, Mn 24%, V 21%"}, {"frequency_cm-1": 141, "symmetry": "B2u", "relative_intensity": null, "raman_active": false, "kinetic_energy": "Mn 45%, O 39%, V 16%"}, {"frequency_cm-1": 143, "symmetry": "B2g", "relative_intensity": null, "raman_active": true, "kinetic_energy": "O 33%, V 27%, Ba 24%"}, {"frequency_cm-1": 144, "symmetry": "A1g", "relative_intensity": null, "raman_active": true, "kinetic_energy": "Mn 55%, V 24%, O 21%"}, {"frequency_cm-1": 151, "symmetry": "B2g", "relative_intensity": null, "raman_active": true, "kinetic_energy": "Mn 56%, O 35%"}, {"frequency_cm-1": 154, "symmetry": "Eg", "relative_intensity": null, "raman_active": true, "kinetic_energy": "O 46%, Mn 29%"}, {"frequency_cm-1": 159, "symmetry": "Eu (⊥ c)", "relative_intensity": 0, "raman_active": false, "kinetic_energy": "Mn 66%, O 17%"}, {"frequency_cm-1": 162, "symmetry": "B2u", "relative_intensity": null, "raman_active": false, "kinetic_energy": "Mn 41%, V 30%, O 30%"}, {"frequency_cm-1": 163, "symmetry": "Eg", "relative_intensity": null, "raman_active": true, "kinetic_energy": "Mn 51%, O 29%, V 20%"}, {"frequency_cm-1": 176, "symmetry": "B2g", "relative_intensity": null, "raman_active": true, "kinetic_energy": "O 53%, V 45%", "motion": "shifts VO₄ groups"}, {"frequency_cm-1": 177, "symmetry": "Eu (⊥ c)", "relative_intensity": 14, "raman_active": false, "kinetic_energy": "O 40%, Mn 26%, V 25%", "motion": "shifts VO₄ groups"}, {"frequency_cm-1": 177, "symmetry": "B1u", "relative_intensity": null, "raman_active": false, "kinetic_energy": "O 80%"}, {"frequency_cm-1": 179, "symmetry": "B1g", "relative_intensity": null, "raman_active": true, "kinetic_energy": "Mn 50%, O 41%"}, {"frequency_cm-1": 185, "symmetry": "A2u (∥ c)", "relative_intensity": 2, "raman_active": false, "kinetic_energy": "O 54%, Mn 41%"}, {"frequency_cm-1": 186, "symmetry": "B1u", "relative_intensity": null, "raman_active": false, "kinetic_energy": "Mn 53%, O 35%"}, {"frequency_cm-1": 192, "symmetry": "A2g", "relative_intensity": null, "raman_active": false, "kinetic_energy": "O 71%, V 19%"}, {"frequency_cm-1": 195, "symmetry": "Eg", "relative_intensity": null, "raman_active": true, "kinetic_energy": "O 51%, V 27%, Mn 16%"}, {"frequency_cm-1": 196, "symmetry": "Eu (⊥ c)", "relative_intensity": 1, "raman_active": false, "kinetic_energy": "O 72%, Mn 25%", "motion": "turns VO₄ groups"}, {"frequency_cm-1": 201, "symmetry": "A1u", "relative_intensity": null, "raman_active": false, "kinetic_energy": "Mn 74%, O 17%"}, {"frequency_cm-1": 204, "symmetry": "B2u", "relative_intensity": null, "raman_active": false, "kinetic_energy": "V 50%, O 50%", "motion": "shifts VO₄ groups"}, {"frequency_cm-1": 207, "symmetry": "A1u", "relative_intensity": null, "raman_active": false, "kinetic_energy": "O 74%, V 23%"}, {"frequency_cm-1": 210, "symmetry": "A1g", "relative_intensity": null, "raman_active": true, "kinetic_energy": "O 95%", "motion": "turns VO₄ groups"}, {"frequency_cm-1": 214, "symmetry": "Eg", "relative_intensity": null, "raman_active": true, "kinetic_energy": "O 57%, Mn 26%, V 16%"}, {"frequency_cm-1": 217, "symmetry": "A2u (∥ c)", "relative_intensity": 6, "raman_active": false, "kinetic_energy": "O 77%, Mn 18%", "motion": "turns VO₄ groups"}, {"frequency_cm-1": 218, "symmetry": "A2g", "relative_intensity": null, "raman_active": false, "kinetic_energy": "O 72%, V 21%"}, {"frequency_cm-1": 219, "symmetry": "B1g", "relative_intensity": null, "raman_active": true, "kinetic_energy": "O 56%, Mn 22%, V 21%"}, {"frequency_cm-1": 222, "symmetry": "Eu (⊥ c)", "relative_intensity": 0, "raman_active": false, "kinetic_energy": "O 65%, Mn 20%"}, {"frequency_cm-1": 227, "symmetry": "Eg", "relative_intensity": null, "raman_active": true, "kinetic_energy": "O 81%", "motion": "turns VO₄ groups"}, {"frequency_cm-1": 233, "symmetry": "Eu (⊥ c)", "relative_intensity": 23, "raman_active": false, "kinetic_energy": "Mn 41%, O 36%, V 23%", "motion": "stretches Mn–O"}, {"frequency_cm-1": 237, "symmetry": "Eu (⊥ c)", "relative_intensity": 0, "raman_active": false, "kinetic_energy": "O 90%", "motion": "turns VO₄ groups"}, {"frequency_cm-1": 249, "symmetry": "A1u", "relative_intensity": null, "raman_active": false, "kinetic_energy": "O 61%, V 27%"}, {"frequency_cm-1": 254, "symmetry": "Eg", "relative_intensity": null, "raman_active": true, "kinetic_energy": "Mn 48%, O 48%"}, {"frequency_cm-1": 256, "symmetry": "B1u", "relative_intensity": null, "raman_active": false, "kinetic_energy": "Mn 78%, O 20%"}, {"frequency_cm-1": 256, "symmetry": "A1g", "relative_intensity": null, "raman_active": true, "kinetic_energy": "Mn 38%, V 34%, O 28%", "motion": "stretches Mn–O"}, {"frequency_cm-1": 263, "symmetry": "B2u", "relative_intensity": null, "raman_active": false, "kinetic_energy": "O 88%", "motion": "turns VO₄ groups"}, {"frequency_cm-1": 266, "symmetry": "B2g", "relative_intensity": null, "raman_active": true, "kinetic_energy": "O 80%, Mn 18%", "motion": "turns VO₄ groups"}, {"frequency_cm-1": 272, "symmetry": "B1g", "relative_intensity": null, "raman_active": true, "kinetic_energy": "Mn 61%, O 33%", "motion": "stretches Mn–O"}, {"frequency_cm-1": 273, "symmetry": "A2g", "relative_intensity": null, "raman_active": false, "kinetic_energy": "O 54%, Mn 35%", "motion": "stretches Mn–O"}, {"frequency_cm-1": 280, "symmetry": "Eu (⊥ c)", "relative_intensity": 0, "raman_active": false, "kinetic_energy": "O 66%, Mn 29%", "motion": "stretches Mn–O"}, {"frequency_cm-1": 284, "symmetry": "B2u", "relative_intensity": null, "raman_active": false, "kinetic_energy": "O 88%", "motion": "turns VO₄ groups"}, {"frequency_cm-1": 289, "symmetry": "Eg", "relative_intensity": null, "raman_active": true, "kinetic_energy": "O 68%, Mn 18%", "motion": "stretches Mn–O"}, {"frequency_cm-1": 295, "symmetry": "A2u (∥ c)", "relative_intensity": 6, "raman_active": false, "kinetic_energy": "O 66%, Mn 27%", "motion": "turns VO₄ groups"}, {"frequency_cm-1": 299, "symmetry": "B1g", "relative_intensity": null, "raman_active": true, "kinetic_energy": "O 89%", "motion": "bends VO₄ groups"}, {"frequency_cm-1": 319, "symmetry": "B2g", "relative_intensity": null, "raman_active": true, "kinetic_energy": "O 81%, V 17%", "motion": "turns VO₄ groups"}, {"frequency_cm-1": 323, "symmetry": "A1u", "relative_intensity": null, "raman_active": false, "kinetic_energy": "O 94%", "motion": "bends VO₄ groups"}, {"frequency_cm-1": 331, "symmetry": "Eu (⊥ c)", "relative_intensity": 2, "raman_active": false, "kinetic_energy": "O 92%", "motion": "bends VO₄ groups"}, {"frequency_cm-1": 335, "symmetry": "A1g", "relative_intensity": null, "raman_active": true, "kinetic_energy": "O 100%", "motion": "bends VO₄ groups"}, {"frequency_cm-1": 336, "symmetry": "Eg", "relative_intensity": null, "raman_active": true, "kinetic_energy": "O 92%", "motion": "bends VO₄ groups"}, {"frequency_cm-1": 336, "symmetry": "A2u (∥ c)", "relative_intensity": 4, "raman_active": false, "kinetic_energy": "O 83%", "motion": "bends VO₄ groups"}, {"frequency_cm-1": 344, "symmetry": "A2g", "relative_intensity": null, "raman_active": false, "kinetic_energy": "O 87%", "motion": "bends VO₄ groups"}, {"frequency_cm-1": 356, "symmetry": "Eu (⊥ c)", "relative_intensity": 0, "raman_active": false, "kinetic_energy": "O 88%", "motion": "bends VO₄ groups"}, {"frequency_cm-1": 361, "symmetry": "B1u", "relative_intensity": null, "raman_active": false, "kinetic_energy": "O 94%", "motion": "bends VO₄ groups"}, {"frequency_cm-1": 362, "symmetry": "B1g", "relative_intensity": null, "raman_active": true, "kinetic_energy": "O 98%", "motion": "bends VO₄ groups"}, {"frequency_cm-1": 366, "symmetry": "B2u", "relative_intensity": null, "raman_active": false, "kinetic_energy": "O 91%", "motion": "bends VO₄ groups"}, {"frequency_cm-1": 371, "symmetry": "Eg", "relative_intensity": null, "raman_active": true, "kinetic_energy": "O 86%", "motion": "bends VO₄ groups"}, {"frequency_cm-1": 372, "symmetry": "Eu (⊥ c)", "relative_intensity": 0, "raman_active": false, "kinetic_energy": "O 84%", "motion": "bends VO₄ groups"}, {"frequency_cm-1": 374, "symmetry": "A1g", "relative_intensity": null, "raman_active": true, "kinetic_energy": "O 98%", "motion": "bends VO₄ groups"}, {"frequency_cm-1": 382, "symmetry": "A2u (∥ c)", "relative_intensity": 0, "raman_active": false, "kinetic_energy": "O 73%, V 23%", "motion": "bends VO₄ groups"}, {"frequency_cm-1": 382, "symmetry": "B1u", "relative_intensity": null, "raman_active": false, "kinetic_energy": "O 87%", "motion": "bends VO₄ groups"}, {"frequency_cm-1": 387, "symmetry": "Eg", "relative_intensity": null, "raman_active": true, "kinetic_energy": "O 92%", "motion": "bends VO₄ groups"}, {"frequency_cm-1": 387, "symmetry": "A1u", "relative_intensity": null, "raman_active": false, "kinetic_energy": "O 88%", "motion": "bends VO₄ groups"}, {"frequency_cm-1": 389, "symmetry": "B1u", "relative_intensity": null, "raman_active": false, "kinetic_energy": "O 93%", "motion": "bends VO₄ groups"}, {"frequency_cm-1": 390, "symmetry": "B2g", "relative_intensity": null, "raman_active": true, "kinetic_energy": "O 91%", "motion": "bends VO₄ groups"}, {"frequency_cm-1": 391, "symmetry": "Eu (⊥ c)", "relative_intensity": 7, "raman_active": false, "kinetic_energy": "O 88%", "motion": "bends VO₄ groups"}, {"frequency_cm-1": 399, "symmetry": "Eg", "relative_intensity": null, "raman_active": true, "kinetic_energy": "O 89%", "motion": "bends VO₄ groups"}, {"frequency_cm-1": 401, "symmetry": "A2g", "relative_intensity": null, "raman_active": false, "kinetic_energy": "O 82%", "motion": "bends VO₄ groups"}, {"frequency_cm-1": 405, "symmetry": "B1g", "relative_intensity": null, "raman_active": true, "kinetic_energy": "O 95%", "motion": "bends VO₄ groups"}, {"frequency_cm-1": 414, "symmetry": "B2g", "relative_intensity": null, "raman_active": true, "kinetic_energy": "O 83%, V 15%", "motion": "bends VO₄ groups"}, {"frequency_cm-1": 415, "symmetry": "Eg", "relative_intensity": null, "raman_active": true, "kinetic_energy": "O 80%, V 17%", "motion": "bends VO₄ groups"}, {"frequency_cm-1": 420, "symmetry": "A1u", "relative_intensity": null, "raman_active": false, "kinetic_energy": "O 93%", "motion": "bends VO₄ groups"}, {"frequency_cm-1": 423, "symmetry": "A1g", "relative_intensity": null, "raman_active": true, "kinetic_energy": "O 92%", "motion": "bends VO₄ groups"}, {"frequency_cm-1": 430, "symmetry": "Eu (⊥ c)", "relative_intensity": 0, "raman_active": false, "kinetic_energy": "O 82%, V 17%", "motion": "bends VO₄ groups"}, {"frequency_cm-1": 439, "symmetry": "B2u", "relative_intensity": null, "raman_active": false, "kinetic_energy": "O 85%", "motion": "bends VO₄ groups"}, {"frequency_cm-1": 732, "symmetry": "B2g", "relative_intensity": null, "raman_active": true, "kinetic_energy": "O 61%, V 39%", "motion": "stretches V–O antisymmetrically"}, {"frequency_cm-1": 743, "symmetry": "B2u", "relative_intensity": null, "raman_active": false, "kinetic_energy": "O 62%, V 38%", "motion": "stretches V–O antisymmetrically"}, {"frequency_cm-1": 744, "symmetry": "Eg", "relative_intensity": null, "raman_active": true, "kinetic_energy": "O 67%, V 33%", "motion": "stretches V–O antisymmetrically"}, {"frequency_cm-1": 746, "symmetry": "B1u", "relative_intensity": null, "raman_active": false, "kinetic_energy": "O 67%, V 33%", "motion": "stretches V–O antisymmetrically"}, {"frequency_cm-1": 749, "symmetry": "A2u (∥ c)", "relative_intensity": 55, "raman_active": false, "kinetic_energy": "O 63%, V 37%", "motion": "stretches V–O antisymmetrically"}, {"frequency_cm-1": 760, "symmetry": "Eu (⊥ c)", "relative_intensity": 100, "raman_active": false, "kinetic_energy": "O 71%, V 29%", "motion": "stretches V–O antisymmetrically"}, {"frequency_cm-1": 765, "symmetry": "A2g", "relative_intensity": null, "raman_active": false, "kinetic_energy": "O 61%, V 38%", "motion": "stretches V–O antisymmetrically"}, {"frequency_cm-1": 773, "symmetry": "A2u (∥ c)", "relative_intensity": 17, "raman_active": false, "kinetic_energy": "O 65%, V 35%", "motion": "stretches V–O antisymmetrically"}, {"frequency_cm-1": 777, "symmetry": "A2g", "relative_intensity": null, "raman_active": false, "kinetic_energy": "O 65%, V 35%", "motion": "stretches V–O antisymmetrically"}, {"frequency_cm-1": 778, "symmetry": "A1g", "relative_intensity": null, "raman_active": true, "kinetic_energy": "O 77%, V 23%", "motion": "stretches V–O"}, {"frequency_cm-1": 780, "symmetry": "Eu (⊥ c)", "relative_intensity": 10, "raman_active": false, "kinetic_energy": "O 66%, V 33%", "motion": "stretches V–O antisymmetrically"}, {"frequency_cm-1": 787, "symmetry": "B1g", "relative_intensity": null, "raman_active": true, "kinetic_energy": "O 70%, V 30%", "motion": "stretches V–O antisymmetrically"}, {"frequency_cm-1": 794, "symmetry": "Eg", "relative_intensity": null, "raman_active": true, "kinetic_energy": "O 64%, V 36%", "motion": "stretches V–O antisymmetrically"}, {"frequency_cm-1": 813, "symmetry": "Eg", "relative_intensity": null, "raman_active": true, "kinetic_energy": "O 89%", "motion": "stretches V–O"}, {"frequency_cm-1": 815, "symmetry": "A1u", "relative_intensity": null, "raman_active": false, "kinetic_energy": "O 97%", "motion": "stretches V–O"}, {"frequency_cm-1": 815, "symmetry": "Eu (⊥ c)", "relative_intensity": 35, "raman_active": false, "kinetic_energy": "O 85%", "motion": "stretches V–O"}, {"frequency_cm-1": 815, "symmetry": "B1g", "relative_intensity": null, "raman_active": true, "kinetic_energy": "O 95%", "motion": "stretches V–O"}, {"frequency_cm-1": 823, "symmetry": "B1u", "relative_intensity": null, "raman_active": false, "kinetic_energy": "O 97%", "motion": "stretches V–O symmetrically"}, {"frequency_cm-1": 843, "symmetry": "A1g", "relative_intensity": null, "raman_active": true, "kinetic_energy": "O 89%", "motion": "stretches V–O"}, {"frequency_cm-1": 850, "symmetry": "Eg", "relative_intensity": null, "raman_active": true, "kinetic_energy": "O 77%, V 23%", "motion": "stretches V–O"}, {"frequency_cm-1": 851, "symmetry": "Eu (⊥ c)", "relative_intensity": 0, "raman_active": false, "kinetic_energy": "O 76%, V 24%", "motion": "stretches V–O antisymmetrically"}, {"frequency_cm-1": 854, "symmetry": "B2g", "relative_intensity": null, "raman_active": true, "kinetic_energy": "O 68%, V 32%", "motion": "stretches V–O antisymmetrically"}, {"frequency_cm-1": 883, "symmetry": "B2u", "relative_intensity": null, "raman_active": false, "kinetic_energy": "O 68%, V 31%", "motion": "stretches V–O antisymmetrically"}, {"frequency_cm-1": 893, "symmetry": "A1u", "relative_intensity": null, "raman_active": false, "kinetic_energy": "O 73%, V 27%", "motion": "stretches V–O antisymmetrically"}]}, "ground_state": {"method": "r²SCAN+U", "program": "dft", "energy_above_hull_meV_per_atom": 0, "magnetic_order": "antiferromagnetic"}, "notes_on_the_results": {"notes": ["The Born charges, as means over directions and each element's atoms, are 2.89 for Ba, 2.71 for Mn, 3.63 for V and −1.95 for O. A line's dipole needn't follow from the mean Born charges, since their principal values run from −3.72 to −1.05 for O.", "The polar mode at 24 cm⁻¹ is so soft that a small error in the forces would move it far."]}, "run_times": {"this_property": ["r²SCAN+U finite-difference Γ-point phonons with their ground state (52 atoms, 32 k-points, spin-polarised): 29 min on 16 vCPUs (AMD EPYC).", "r²SCAN+U single point with Berry-phase polarisation, 21 runs (52 atoms, 4×4×4 k-mesh, spin-polarised): 59 s to 2.9 min each on 16 vCPUs (AMD EPYC), summing to 49 min.", "HSE06 single point (52 atoms, 2×2×2 k-mesh, spin-polarised): 84 s on 16 vCPUs (AMD EPYC).", "HSE06 DFPT permittivity and Born charges with their ground state (52 atoms, 2×2×2 k-mesh, further k-points of its own for the field's response, spin-polarised): 9.6 min on 32 vCPUs (AMD EPYC).", "Together these used 26 vCPU-hours."]}}